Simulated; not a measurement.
{"formula": "Fe2RhAl3", "space_group": "P4/mmm", "property": "magnetocrystalline anisotropy and orbital moments", "method": {"name": "r²SCAN with spin–orbit coupling, in the projected form, by second variation, summed by tetrahedra", "program": "dft", "known_error": "On 20 ferromagnetic metals in our tests, given their measured structures and orders, it had the measured easy direction for 16 and the anisotropy constant within a factor of two for 10, but another order can reverse its sign. r²SCAN has no unique form for spins that can tilt. On 60 random magnets with small cells, in the DFT code but with smearing, older PAW data and coarser k-meshes, the spin–orbit part in its multicollinear form, which we trust less, differed from the projected form's by a median of 21%, and had the other sign for 6. In the projected form, second variation came within 10% of self-consistent runs for 56 of the 58 of those that had both."}, "notes": ["In the calculated order, spins are opposed in half of the Fe–Fe pairs at 2.90 Å and in all at 3.03 Å. The real crystal's pattern can be another.", "The anisotropy is for 0 K, and includes the dipolar energy. We haven't tested the orbital moments against measurements.", "The remaining notes are on the crystal's structure and ground state.", "r²SCAN puts the magnetic metals Cr, Fe and Co too low in energy beside many of their compounds, so one that has been made can seem unstable, most of all where that element is among its competing phases.", "r²SCAN can give a metal moments that are too large, or that the real one lacks, and can choose the wrong order."], "caution": "Some of these results are doubtful; see the notes after them.", "structure": {"cell": {"a": 2.903, "c": 9.123}, "sites": [["Fe", "2g", 0, 0, 0.3341], ["Rh", "1a", 0, 0, 0], ["Al", "1d", 0.5, 0.5, 0.5], ["Al", "2h", 0.5, 0.5, 0.1683]], "relaxed_in": "r²SCAN", "starting_structure": "a calculated one from the Open Quantum Materials Database"}, "values": {"anisotropy_constant_MJ_per_m3": 0.22, "anisotropy_energy_meV_per_magnetic_atom": 0.054, "easy_axis": "a", "hard_axis": "b", "direction_is_clear_of_the_k_point_error": true, "orbital_moments_μB": {"spins along a": {"Fe": 0.055, "Rh": -0.002}, "spins along c": {"Fe": 0.057, "Rh": 0.004}}}, "ground_state": {"method": "r²SCAN", "program": "dft", "energy_above_hull_meV_per_atom": 47, "magnetic_order": "antiferromagnetic"}, "notes_on_the_results": {"notes": ["Spin–orbit coupling is added to the collinear state by second variation. In r²SCAN the spin moments within atomic spheres are Fe ±2.27 μB.", "The easiest direction is a. Spins along c cost 0.054 meV per magnetic atom more, and along b, the hardest, 0.056. The barrier between the first two is K = 0.224 MJ/m³, to within about 0.039 from the k-points and how they are summed. The order has less symmetry than the crystal, and this is for the domain whose spins are reversed by the shortest step along b and kept by that along a.", "In meV per magnetic atom, the energy along c less that along a is made of +0.0192 from spin–orbit coupling in second variation with smearing, +0.0053 from removing the smearing and +0.0292 from the dipolar fields between the atoms (without a sample's shape). Half the change in each element's spin–orbit energy is Fe +0.0531, Rh −0.0416, Al +0.0038. That splits what two elements cause together equally between them, and would add up to the first part if second order were exact.", "Orbital moments are means over a site's atoms, projected on orthogonalised (Löwdin) atomic orbitals, in second variation, and positive where parallel to the atom's spin.", "The elements' parts nearly cancel, so second variation may be far off a self-consistent result.", "The dipolar part is summed over the spin density of the run without spin–orbit coupling. It leaves out each atom's field on itself, taking an atom to be all the points that lie nearest to it. With touching spheres as the atoms, it would be +0.0256 meV per magnetic atom, in place of +0.0292.", "In its projected form, r²SCAN sees the spin density only along the direction that is being tested, so a tilt of the spins away from that direction has no exchange field.", "The finest k-mesh has 2,808 points. The directions' energies are summed on it by tetrahedra, which have no smearing but converge more slowly with the k-mesh. The density, the spin and orbital moments and the elements' shares have a Gaussian smearing of 0.1 eV. The PAW data and the cutoff, of 561 eV, are the defaults of the DFT code.", "The remaining notes are on the crystal's structure and ground state.", "In its magnetic order, a distortion strains the crystal by up to 2.3%, which is averaged out in the structure that is given."]}, "run_times": {"this_property": ["r²SCAN single point (12 atoms, 351 k-points, spin-polarised): 22 s on 4 vCPUs (Intel Xeon).", "NumPy and SciPy, dipolar sum over the spin density: 8 s on 4 vCPUs (Intel Xeon).", "r²SCAN single point with force-theorem magnetic anisotropy, continued from the converged state (12 atoms, 351 k-points, 2,808-point k-mesh for the non-self-consistent bands, spin-polarised): 6.2 min on 4 vCPUs (Intel Xeon).", "Together these used 27 vCPU-minutes."]}}